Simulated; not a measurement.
{"formula": "Li2AlB5O10", "space_group": "P2_1/c", "property": "orbital make-up of the electronic states", "method": {"name": "r²SCAN, with Löwdin's projections of the states", "program": "our DFT code", "known_error": "In our tests on 61 crystals, our DFT code and VASP agreed within 0.05 eV on a centre and 1 point on a share nine times in ten, but another choice of orbitals often changes a share by 10 to 60% of itself, and typically moves a centre by 0.1 eV, or by 0.3 for an early metal's d and 0.7 for a metal's p."}, "notes": ["Our DFT code projects the states on free atoms' orbitals, made orthogonal by Löwdin's method, and our own script averages over energy, so counts and shares are approximate.", "A shell's centre is the mean energy of the middle 80% of its filled states, over all its element's atoms, and its marks are the means around their 10% and 90% points. Its count includes its share of the bonds, so a formally empty shell has one too.", "What a shell has below the lowest energy that is counted, as in the 2s bands of N, O and F, is left out, so its count can be short.", "Energies are from the valence-band top, and states are counted down to −12 eV. A shell may have gaps between its marks, so its centre is a mean and needn't be a level. Weight in a distant band can pull a mark far out, and the centre too.", "The shares of the highest filled and the lowest empty state are means over any states that are degenerate with them. Those within 0.3 eV can differ, since a flatter band nearby can outweigh that state.", "The remaining notes are on the crystal's structure and ground state.", "The gap in r²SCAN is typically 20 to 30% too narrow, by our tests."], "caution": "Some of these results are doubtful; see the notes after them.", "structure": {"cell": {"a": 7.058, "b": 14.925, "c": 7.055, "beta": 90.71}, "sites": [["Li", "4e", 0.1015, 0.1718, 0.498], ["Li", "4e", 0.3016, 0.5711, 0.5864], ["Al", "4e", 0.1488, 0.1244, 0.0376], ["B", "4e", 0.2008, 0.0287, 0.4022], ["B", "4e", 0.2108, 0.7207, 0.52], ["B", "4e", 0.2416, 0, 0.7361], ["B", "4e", 0.3199, 0.6199, 0.0067], ["B", "4e", 0.4552, 0.2463, 0.4996], ["O", "4e", 0.081, 0.6544, 0.5318], ["O", "4e", 0.1492, 0.092, 0.2749], ["O", "4e", 0.1633, 0.0518, 0.5907], ["O", "4e", 0.1682, 0.6912, 0.9927], ["O", "4e", 0.2399, 0.0312, 0.9176], ["O", "4e", 0.2735, 0.2248, 0.0122], ["O", "4e", 0.2812, 0.5512, 0.8587], ["O", "4e", 0.3175, 0.5804, 0.1954], ["O", "4e", 0.3994, 0.6934, 0.5404], ["O", "4e", 0.4964, 0.159, 0.5267]], "relaxed_in": "r²SCAN", "starting_structure": "a measured one from the Crystallography Open Database"}, "values": {"filled_shells": {"Al 3p": {"electrons_per_atom": 0.7, "centre_eV": -3.9, "lower_mark_eV": -6.4, "upper_mark_eV": -1.4}, "B 2p": {"electrons_per_atom": 1.1, "centre_eV": -4.63, "lower_mark_eV": -6.9, "upper_mark_eV": -2.1}, "O 2p": {"electrons_per_atom": 5.0, "centre_eV": -2.8, "lower_mark_eV": -6.8, "upper_mark_eV": -0.6}}, "shares_within_0.3_eV_of_the_valence_band_top_percent": {"O 2p": 96, "B 2p": 2, "the rest": 1}, "shares_within_0.3_eV_of_the_conduction_band_bottom_percent": {"O 2p": 2, "B 2p": 2, "Al 3p": 1, "the rest": 95}, "shares_of_the_highest_filled_state_percent": {"O 2p": 97, "B 2p": 2, "the rest": 1}, "shares_of_the_lowest_empty_state_percent": {"O 2p": 1, "the rest": 98}}, "ground_state": {"method": "r²SCAN", "program": "our DFT code", "energy_above_hull_meV_per_atom": 9, "magnetic_order": "none"}, "notes_on_the_results": {"notes": ["The rest of the states lies in shells that aren't named, such as most elements' outer s, or in no orbital, as between the atoms. At the conduction-band bottom it is so large that the named shells are a poor description. Most metals' empty p shells aren't projected on, so their neighbours' counts and shares take in part of that weight."]}, "run_times": {"this_property": ["Our DFT code, r²SCAN single point with density of states (72 atoms, 48 k-points, 256-point k-mesh for the density of states): 3.5 min on 16 vCPUs (AMD EPYC)."]}}